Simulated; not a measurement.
{"formula": "AlAs", "space_group": "F-43m", "property": "point defect", "of": {"defect": "interstitial Al"}, "method": {"name": "HSE06 supercell at one k-point, with the atoms relaxed from where r²SCAN left them after a search in PBEsol, and corrected for its size, with r²SCAN's changes of energy in a larger supercell of 128 atoms", "program": "VASP 6.6.1, with our DFT code for the band gap and the permittivities, and pydefect 0.10.1 for the correction", "known_error": "This sort of defect wasn't checked systematically, but donors' levels deeper than 0.1 eV were 0.3 eV from measured ones on average, and anion vacancies' 0.5 eV; those tests had no larger supercell and no relaxation in the hybrid."}, "notes": ["Each charge's spin was chosen in PBEsol, at a k-point that splits degenerate levels, so a higher one may be the true one. Only the nearest neighbours are listed, so longer bonds may be left out.", "The remaining notes are on the crystal's structure and ground state.", "The gap in r²SCAN is typically 20 to 30% too narrow, by our tests."], "values": {"host_band_gap_eV": 2.09, "stable_charges": null, "transition_levels": [{"charges": "+3/+1", "above_valence_band_eV": 0.88, "below_conduction_band_eV": 1.22}, {"charges": "+1/0", "above_valence_band_eV": null, "below_conduction_band_eV": null}]}, "structure": {"cell": {"a": 5.678}, "sites": [["Al", "4a", 0, 0, 0], ["As", "4c", 0.25, 0.25, 0.25]], "relaxed_in": "r²SCAN", "starting_structure": "a measured one from the Crystallography Open Database"}, "ground_state": {"method": "r²SCAN", "program": "our DFT code", "energy_above_hull_meV_per_atom": 0, "magnetic_order": "none"}, "notes_on_the_results": {"notes": ["Charges from +3 to −1 were calculated, in a supercell of 54 atoms whose images lie 12.0 Å apart. There, at one mean-value k-point, away from Γ, VASP relaxed 13 defect structures with PBEsol, and then, with r²SCAN, the best at each charge that the defect held. A relaxation stops, often at its first step in the second functional, once it is predicted to gain under 4 meV more in the first or 8 meV in the second, and that gain is counted. One that runs out of steps may have up to 50 meV left. The size correction (after Kumagai and Oba) uses a static permittivity of 10.2.", "VASP then relaxed the perfect cell and five of the defect's structures in HSE06, on the same lattice. The perfect cell's atoms hardly moved. The valence-band top is the perfect cell's highest level, moved by r²SCAN's step from its k-point to the true top, and the gap of 2.1 eV is HSE06's by our DFT code.", "With r²SCAN, VASP also relaxed the states that are stable or nearly so in a larger supercell, of 128 atoms whose images lie 16.1 Å apart, and corrected them likewise. That changed their energies by −0.13 eV at +3, +0.06 eV at +2 and −0.03 eV at +1. HSE06 wasn't run in that cell, and its energies at those charges are given the same changes.", "Not every state passed its checks in the larger supercell: at a charge of 0, a carrier that was held in the first cell didn't stay localised there. So that cell gives no settled energy at a charge of 0. Any figure for that charge is only rough, and takes its change from the nearest states that passed, as −0.03 eV at 0. That leaves the list of stable charges and the level (+1/0) unsettled.", "As the Fermi level rises through the gap, the defect's charge seems to go from +3 to +1, then 0. (+3/+1) lies 0.88 eV above the valence-band top and 1.22 eV below the conduction-band bottom. It takes more than one electron at once, but there the charge +2 lies 0.04 eV higher, so near that a negative U isn't shown. (+1/0) isn't settled, and came out shallow: a hydrogen-like model with a calculated band mass of 0.33 free-electron masses binds it by roughly 0.043 eV. It isn't known whether the defect can turn negative.", "Counting from the valence-band top, the study from r²SCAN's energies, in the same gap, has (+3/+1) at 0.86 eV; (+1/0) shallow, about 0.043 eV from the conduction-band bottom by a hydrogen-like model. Not all of that study's levels are settled.", "At a charge of +3, it has 4 As at 2.46 Å and 6 Al at 2.99 Å. At a charge of +1, it has 4 Al at 2.63 Å and 6 As at 2.80 to 2.90 Å.", "The defect's own relaxation in HSE06 gained 0.01 eV at +3, 0.00 eV at +2, 0.01 eV at +1, 0.01 eV at 0 and 0.01 eV at −1.", "The following capture's numbers are only for information, and aren't settled, since one of its two states isn't counted as stable. At a charge of +3 the defect can capture an electron from the conduction-band bottom, which frees 1.17 eV. The atoms then move, and give 0.11 eV to phonons, so the emission peaks at 1.06 eV. Of that relaxation, 0.03 eV is the correction for the cell's size, mostly for the ions' polarisation beyond it. The motion and its forces are only those within the cell. By the forces that set off that motion, the phonons' mean energy is 35 meV, and so the Huang–Rhys factor is 3.3. That makes the band 0.15 eV wide at half its height in the cold, and 0.19 eV at 300 K. The two states' parabolas cross 2.4 eV up, which is the classical barrier to capture without light. Any error in HSE06's gap passes into these energies. This capture is at the level (+3/+2), 0.92 eV above the valence-band top and 1.17 eV below the conduction-band bottom. That isn't among the levels above, since the state at a charge of +2 seems to miss being stable by 0.04 eV (which isn't settled) where it comes nearest. In that state, with one unpaired electron and 37% of the atoms' spin on one Al, it has 4 As at 2.49 Å and 6 Al at 2.93 to 2.97 Å. Stiff modes rule the phonons' mean energy, so the Huang–Rhys factor is a lower bound. In our one test, HSE06 put the emission of C in GaN 0.6 eV too low."]}, "run_times": {"this_property": ["Our DFT code, r²SCAN single point (2 atoms, 6×6×6 k-mesh): 4 s on 4 vCPUs (AMD EPYC).", "Our DFT code, HSE06 single point with band energies (2 atoms, 6×6×6 k-mesh, bands at 1 k-point): 5 s on 16 vCPUs (AMD EPYC).", "Our DFT code, r²SCAN single point with band energies (2 atoms, 7×7×7 k-mesh, bands at 4 k-points): 5 s on 4 vCPUs (AMD EPYC).", "Our DFT code, r²SCAN DFPT Γ-point phonons, permittivity and Born charges with their ground state (2 atoms, 7×7×7 k-mesh, 7×7×7 k-mesh for the density and further k-points of its own for the field's response): 6 s on 4 vCPUs (AMD EPYC).", "pydefect, finite-size charge corrections, 25 runs: 1 to 3 s each on 4 vCPUs, summing to 54 s.", "Its runs, timed or not, include those on the perfect crystal, and the semilocal search for the defect's structures."]}}